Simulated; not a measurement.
{"formula": "GdRh2", "space_group": "Fd-3m", "property": "an error bar on a formation energy", "method": {"name": "BEEF-vdW's ensemble, starting from the crystal as relaxed in r²SCAN", "program": "VASP 6.6.1", "settings": {"compare": "elements"}, "run_in": "BEEF-vdW", "as_run": ["Energies in BEEF-vdW, by VASP. Each spread is one standard deviation over its ensemble of functionals, with the structures and densities held.", "The crystal was relaxed again in BEEF-vdW, from its ground state's magnetic order, and its volume grew by 4.0%."], "by_quantity": ["formation energy: BEEF-vdW, with its ensemble's spread"], "in_general": "The crystal, its elements and competing phases are relaxed in BEEF-vdW, which has an ensemble of variants (Wellendorff et al., 2012). All variants are GGAs with the same dispersion, so their spread misses shared errors. Of our 124 nonmagnetic compounds, 65% had a measured enthalpy within one spread. BEEF-vdW's formation enthalpies averaged 0.18 eV per atom too shallow for insulators, 0.12 for carbides, nitrides and borides, and about right for intermetallics. VASP gives the energies, their parts, forces and stresses, and ASE makes the ensemble's members from the parts. Our own scripts step the structures to their minima, take differences between phases, and work out the members' spread and shares."}, "notes": ["Energies in BEEF-vdW, by VASP. Each spread is one standard deviation over its ensemble of functionals, with the structures and densities held.", "It wasn't set against any competing phase.", "All the ensemble's functionals are GGAs, so its spread leaves out what a U or exact exchange would do to d or f electrons with moments. Our 124 test compounds had no moments."], "values": {"formation_energy_in_BEEF-vdW_in_eV_per_atom": -0.722, "spread_of_the_formation_energy_over_BEEF-vdW's_ensemble_in_eV_per_atom": 0.079}, "structure": {"origin_choice": 2, "cell": {"a": 7.523}, "sites": [["Gd", "8a", 0.125, 0.125, 0.125], ["Rh", "16d", 0.5, 0.5, 0.5]], "relaxed_in": "r²SCAN", "starting_structure": "a calculated one from the Materials Project"}, "notes_on_the_results": {"notes": ["The crystal was relaxed again in BEEF-vdW, from its ground state's magnetic order, and its volume grew by 4.0%.", "Formation energy: −0.722 eV per atom, with a spread of 0.079, from hcp Gd (space group P6_3/mmc, antiferromagnetic in BEEF-vdW, unlike the real metal) and fcc Rh (space group Fm-3m)."], "on_the_method": {"uncertainty_of_the_calculation": {"formation energy": "0.08 eV per atom"}}}, "run_times": {"this_calculation": ["VASP, BEEF-vdW single point, 2 runs (6 atoms, spin-polarised): 66 s (4×4×4 k-mesh, light settings) and 2.4 min (432 k-points) on 16 vCPUs (AMD EPYC).", "The learned potential PET-OMat, finite-difference Hessian to precondition DFT's relaxation (6 atoms): 11 s on 4 vCPUs (AMD EPYC).", "VASP, BEEF-vdW relaxation (6 atoms, 6×6×6 k-mesh, spin-polarised, 4 steps): 6.6 min on 16 vCPUs (AMD EPYC).", "VASP, BEEF-vdW single point with its error ensemble, 3 runs: from 28 s (1 atom, 20×20×20 k-mesh) to 2.9 min (2 atoms, 2,025 k-points, spin-polarised) on 16 vCPUs, summing to 5.0 min.", "Together these used 4.0 vCPU-hours."]}}